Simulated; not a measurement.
{"defect": "a vacancy of O", "place": "7.1 Å from the electrode's outer plane at interface 1, in the orthorhombic Hf₀.₅Zr₀.₅O₂", "stack": "orthorhombic Hf₀.₅Zr₀.₅O₂ between W(001) electrodes with 6.0 more O per nm²", "series": ["A vacancy of O (3-fold in the interior), in a stack of orthorhombic Hf₀.₅Zr₀.₅O₂ between W(001) electrodes with 6.0 more O per nm², by its depth"], "model": "The clean cell has 274 atoms and an area of 133 Å², with sides of 11.4 and 11.7 Å. It repeats the electrode and the oxide with no vacuum, so it's a shorted capacitor with two interfaces, whose outer planes of metal are 18.6 Å apart. The electrode is 6 atomic planes of bcc W(001). It's strained by +3.0% and −1.2% in the plane, to fit the oxide, which has r²SCAN's lattice. The oxide has 8 O atoms beyond its formula for each interface. Its interior is polarised across the layers, from interface 2 towards interface 1, and its planes of Hf and Zr alternate. From interface 1 to 2, its planes of 10 cations have 18, 20, 20, 20, 20, 20 and 18 O atoms before, between and after them. The learned potential PET-MAD annealed its faces from 2200 K, with springs that kept the electrode whole and the layers from mixing. r²SCAN took the lowest of 3 such stacks, tried 14 local disturbances on it (none of the last round lowered it by over 0.06 eV), and relaxed its atoms and period. It is one model, and a real interface has many structures. ", "method": "Plane-wave PAW DFT, with waves that fade out about a cutoff of 510 eV and end at 561, a shifted 2×2×1 k-mesh and 0.2 eV of Gaussian smearing, extrapolated to none. The meta-GGA r²SCAN and the screened hybrid HSE06 each relaxed all the atoms, and the meta-GGA LAK is a single point on r²SCAN's structures. Each functional's last run had a search for lower electronic states, and a free spin unless a note says otherwise. A hybrid gives the oxide the widest gap of these, and is the least suited to the metal. The learned potential PET-MAD relaxed 8 starts at this site. r²SCAN relaxed 1 of the resulting forms and the unrelaxed site, and then the lowest with its ions moved as for a higher and a lower charge. HSE06 began from r²SCAN's lowest, from any near rival of another charge, from the unrelaxed site, and with those moves if a level lay near the Fermi level. Before r²SCAN's lowest form was chosen, another learned potential relaxed 64 distortions of the best so far, which gave no new form to try. The lattice is the clean stack's. Every formation energy includes r²SCAN's step to a 4×4×1 mesh, which is −0.01 eV. The oxide's band edges are its bulk's in the same functional, lined up by the potential at its inner atoms. The cell is neutral, so any charge on the defect comes from the electrodes, whose Fermi level sets it. Every value is for this cell's 7.5 × 10¹³ defects per cm², with no correction to a lone defect. Inside the oxide that density favours smaller charges, lowers a positive defect's levels and raises a negative one's. No value has vibrations or temperature.", "known_errors": "Against 10 measured barriers for electrons, in stacks with stoichiometric interfaces, HSE06 was 1.34 eV off on average (42% of their size), mostly too low. That failed our check, as it did no better between like cases than predicting no change. Against 8 measured barriers for electrons, in stacks with oxidised interfaces, HSE06 was 0.80 eV off on average (25% of their size), mostly too low. That failed our check, as it did no better between like cases than predicting no change. A defect's shift of the barrier had the measured sign in 9 of 9 cases in HSE06, as a median over sites, though 7 of those medians were under 0.1 eV. No formation energy or size of a shift was checked. Where this model's barriers differ from a real gate's, a defect inside the oxide can take another charge there, and its energy differs by about its charge times that. In r²SCAN, doubling the cell's area (at one k-point) lowered the formation energies of charged defects inside the oxide by 0.07 to 0.21 eV in HfO₂ (four cases, averaging 3.5% of their mean size) and by 0.4 to 0.5 eV in SiO₂ (three, 23%). It moved two in amorphous Al₂O₃ by −0.1 and +0.7 eV, the second of which had rebuilt the small cell's glass, and two at an interface by up to 0.06 eV. A harder search, from other random starts, agreed within 0.02 eV in 22 of 23 sampled cases, and lowered one O vacancy in a glass by 1.4 eV (23%). Both used only PET-MAD. Further starts from another learned potential lowered 5 of 50 cases by over 0.1 eV, by a median of 0.4 eV (19%) and up to 4.8, and the method says whether this case had those. No search annealed, so a lower form can still be missed, above all in a glass.", "notes": ["It's only metastable here: a relaxation in which the vacancy hopped or its surroundings rebonded gave a lower formation energy, of about 4.48 eV in r²SCAN.", "In HSE06 charge +2 is only 0.01 eV higher, and may well be the lower for a lone defect."], "conventions": "A formation energy exchanges atoms with O₂ molecules. Edges and peaks count from the Fermi level, and the near atoms' places from the defect, with z rising through the oxide from interface 1 to 2. The barrier runs from the Fermi level to the oxide's conduction edge, and HSE06's is for its own relaxed stack. The bands' shift fades towards a far electrode because the two are shorted. A peak is one in the density of Kohn–Sham states on the oxide's atoms near the defect, between −5 and +2.8 eV, and isn't a charge transition level. An orbital of both spins that lay wholly on those atoms would count as two states. The defect's charge state counts from the clean site, and is inferred from the count of electrons, the spin and the electrode's gain of Bader electrons, where those agree. Other charge states are given if they were found within 0.7 eV in r²SCAN, or 0.35 in HSE06. The electrode's gain is a tenth to four fifths of the charge, since the oxide's polarisation offsets part of it, and its outer layer can take part. The energy of moving this site's O atom elsewhere is the vacancy's formation energy plus that of the O in its new place, in a separate cell with r²SCAN's structure, so the two don't interact. A negative scavenging energy means that the electrode's interior would take it. An O that is added at the interface often takes another's site and pushes that one along it or into the oxide, so its energy depends on this model's structure.", "the_site_in_the_clean_stack_in_r²SCAN": [{"atom": "O139", "bonds_angstrom": ["Zr 2.04", "Hf 2.11", "Zr 2.16"], "bader_charge": -1.35}], "formation_energy_eV": {"HSE06": 6.03, "LAK": 6.28, "r²SCAN": 6.29}, "inferred_charge_state": {"HSE06": "+1", "LAK": "+1", "r²SCAN": "+1"}, "other_charge_states_found_eV_higher": {"HSE06": {"+2": 0.01}}, "scavenging_energies_eV": {"between the electrode's inner atoms": {"HSE06": 6.32, "LAK": 6.58, "r²SCAN": 6.19}}, "moving_its_O_to_the_nearer_interface_eV": {"HSE06": 2.16, "LAK": 2.14, "r²SCAN": 2.11}, "electron_barrier_of_the_clean_interface_eV": {"HSE06": 1.66, "LAK": 1.27, "r²SCAN": 1.24}, "agreement_of_the_functionals": {"formation_energy": "the same sign in all, with a spread of 0.26 eV, or 4% of its mean size"}, "relaxed_structure": {"HSE06": {"bonds_angstrom": {"Zr151": {"O160": 2.1, "O142": 2.12, "O171": 2.13, "O135": 2.13, "O166": 2.16, "O130": 2.24}, "Hf120": {"O111": 2.03, "O102": 2.05, "O131": 2.07, "O105": 2.11, "O136": 2.13, "O110": 2.29}, "Zr150": {"O140": 2.01, "O168": 2.02, "O170": 2.06, "O136": 2.1, "O165": 2.3, "O138": 2.37}}, "distances_across_the_vacancy_angstrom": {"Hf120–Zr150": {"now": 3.61, "clean": 3.42}, "Zr151–Zr150": {"now": 3.91, "clean": 3.73}, "Zr151–Hf120": {"now": 3.91, "clean": 3.74}}, "largest_move_of_a_host_atom_angstrom": {"within 5 Å": 0.21, "beyond": 0.08}, "near_atoms_angstrom": {"Zr151": [2.0, 0.0, 0.78], "Hf120": [-0.76, 1.01, -1.81], "Zr150": [-1.72, -1.2, 0.88], "O136": [-2.26, 0.3, -0.48], "O111": [1.24, 0.92, -2.1], "O140": [-0.63, -2.53, -0.16], "O170": [-0.45, -1.03, 2.5], "O131": [-0.88, 2.56, -0.45], "O130": [2.0, -1.82, -0.53], "O142": [1.87, 2.02, 0.13], "O171": [1.26, 0.98, 2.52], "O110": [-0.24, -0.9, -2.96], "O165": [-2.29, 0.67, 2.09], "Hf121": [0.52, -2.7, -1.86], "O160": [2.19, -1.68, 2.02], "Hf180": [-0.61, 0.97, 3.37], "Zr157": [-2.57, 2.36, 0.85], "O135": [3.66, 0.29, -0.52], "O105": [-2.43, 0.5, -2.99], "O138": [-3.4, -2.11, -0.52], "O102": [-0.77, 2.66, -3.03], "O166": [3.7, 0.49, 2.02], "O168": [-3.25, -1.82, 2.04]}}, "r²SCAN": {"bonds_angstrom": {"Zr151": {"O160": 2.11, "O142": 2.13, "O171": 2.14, "O135": 2.15, "O166": 2.18, "O130": 2.23}, "Hf120": {"O111": 2.03, "O102": 2.05, "O131": 2.07, "O105": 2.12, "O136": 2.12, "O110": 2.28}, "Zr150": {"O140": 2.01, "O168": 2.03, "O170": 2.06, "O136": 2.11, "O165": 2.31, "O138": 2.37}}, "distances_across_the_vacancy_angstrom": {"Hf120–Zr150": {"now": 3.6, "clean": 3.42}, "Zr151–Zr150": {"now": 3.89, "clean": 3.74}, "Zr151–Hf120": {"now": 3.88, "clean": 3.74}}, "largest_move_of_a_host_atom_angstrom": {"within 5 Å": 0.21, "beyond": 0.09}}}, "other_minima_without_the_electronic_search": {"HSE06": [{"eV_higher": 0.39}]}, "electrons": {"HSE06": {"oxide_edges_nearest_the_defect_in_the_clean_stack_eV": {"valence": -3.78, "conduction": 1.79}, "those_edges_as_the_layer_of_defects_shifts_them_eV": {"valence": -3.98, "conduction": 1.59}, "peaks_that_it_adds_in_that_gap": [{"eV": -0.86, "state": "filled", "states_on_the_near_atoms": 0.9, "mostly_on": ["Zr151", "Hf120", "Zr150"]}, {"eV": 1.07, "state": "empty", "states_on_the_near_atoms": 0.8, "mostly_on": ["Zr151", "Zr150", "Hf120"]}], "bader_electrons_gained_by_the_electrode": 0.4, "bader_charges": {"Zr151": 2.38, "Hf120": 2.6, "Zr150": 2.6}, "their_changes_from_the_clean_stack": {"Zr151": -0.36, "Hf120": -0.16, "Zr150": -0.13}, "spin_on_the_near_atoms_muB": 0.89, "shift_of_the_oxide's_bands_eV_by_distance_from_that_interface": {"4 Å": -0.12, "7 Å": -0.19, "10 Å": -0.18, "13 Å": -0.14, "15 Å": -0.11}}, "LAK": {"oxide_edges_nearest_the_defect_in_the_clean_stack_eV": {"valence": -3.14, "conduction": 1.44}, "those_edges_as_the_layer_of_defects_shifts_them_eV": {"valence": -3.31, "conduction": 1.26}, "peaks_that_it_adds_in_that_gap": [{"eV": -0.77, "state": "filled", "states_on_the_near_atoms": 0.9, "mostly_on": ["Zr151", "Hf120", "Zr150"]}, {"eV": 0.74, "state": "empty", "states_on_the_near_atoms": 0.8, "mostly_on": ["Zr151", "Zr150", "Hf120"]}], "bader_electrons_gained_by_the_electrode": 0.4, "bader_charges": {"Zr151": 2.35, "Hf120": 2.6, "Zr150": 2.59}, "their_changes_from_the_clean_stack": {"Zr151": -0.39, "Hf120": -0.17, "Zr150": -0.14}, "spin_on_the_near_atoms_muB": 0.88, "shift_of_the_oxide's_bands_eV_by_distance_from_that_interface": {"4 Å": -0.1, "7 Å": -0.17, "10 Å": -0.16, "13 Å": -0.12, "15 Å": -0.11}}, "r²SCAN": {"oxide_edges_nearest_the_defect_in_the_clean_stack_eV": {"valence": -3.05, "conduction": 1.4}, "those_edges_as_the_layer_of_defects_shifts_them_eV": {"valence": -3.22, "conduction": 1.24}, "peaks_that_it_adds_in_that_gap": [{"eV": -0.63, "state": "filled", "states_on_the_near_atoms": 0.9, "mostly_on": ["Zr151", "Hf120", "Zr150"]}, {"eV": 0.75, "state": "empty", "states_on_the_near_atoms": 0.8, "mostly_on": ["Zr151", "Zr150", "Hf120"]}], "bader_electrons_gained_by_the_electrode": 0.38, "bader_charges": {"Zr151": 2.34, "Hf120": 2.55, "Zr150": 2.55}, "their_changes_from_the_clean_stack": {"Zr151": -0.36, "Hf120": -0.17, "Zr150": -0.14}, "spin_on_the_near_atoms_muB": 0.88, "shift_of_the_oxide's_bands_eV_by_distance_from_that_interface": {"4 Å": -0.09, "7 Å": -0.16, "10 Å": -0.15, "13 Å": -0.12, "15 Å": -0.1}}}, "run_times": ["search of the defect's forms with the learned potential PET-MAD, 3 runs (273 to 275 atoms): 195 to 685 s each on 16 vCPUs (AMD EPYC).", "relaxation with r²SCAN, 18 runs (273 to 275 atoms): 97 to 4,553 s each on 32 vCPUs (AMD EPYC, Intel Xeon).", "single point with r²SCAN, 7 runs (273 to 275 atoms): 347 to 1,946 s each on 32 vCPUs (AMD EPYC, Intel Xeon).", "relaxations with a learned potential, and not DFT, 3 runs (273 to 275 atoms): 9 to 16 s each on one shared H100.", "single point with r²SCAN (273 atoms): 80 s on one H200.", "single point with HSE06, 5 runs (273 to 275 atoms): 211 to 322 s each on one H200.", "relaxation with HSE06 (274 atoms): 59 s on one H100.", "relaxation with HSE06, 4 runs (273 atoms): 59 to 174 s each on one H200.", "single point with LAK, 4 runs (273 to 275 atoms): 2,648 to 4,591 s each on 32 vCPUs (AMD EPYC, Intel Xeon).", "survey of an interstitial's places with the learned potential PET-MAD, 2 runs (275 atoms): 231 to 236 s each on 16 vCPUs (AMD EPYC).", "single point with HSE06 (275 atoms): 549 s on one H100.", "single point with PBEsol, 3 runs (274 to 275 atoms): 509 to 929 s each on 32 vCPUs (AMD EPYC)."]}